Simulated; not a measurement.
{"material": "amorphous HfO₂", "defect": "Lu in place of Hf", "method": "These results are calculated by density functional theory, in the hybrid HSE06 unless a key names another functional. The film is modelled by 6 periodic cells, with no surface, which were chosen from 12 for a low energy and a wide gap. First the learned potential PET-MAD-S 1.6 quenched them from the melt at about 70 K/ps, with springs to keep hot anions from pairing. r²SCAN then aged each by keeping whichever of over 100 local disturbances lowered it, and r²SCAN+rVV10 relaxed it to zero stress. Plain r²SCAN then relaxed its atoms once more. Each site is a random Hf atom of a cell. The film only relaxes about the defect, and isn't melted or annealed with it, so an impurity that was there during growth may be bonded otherwise. Our plane-wave PAW DFT code relaxed each charge at fixed volume and spin, first in r²SCAN (500 eV) from distorted starts and from the neighbouring charges' structures, and then in HSE06 (450 eV) from the best of those, at Γ. Spin–orbit coupling and zero-point motion are left out. Charged cells have Kumagai and Oba's correction, and vertical levels that of Gake et al., both in our own code, with the film's dielectric constants from perturbation theory in r²SCAN, at Γ in one to three of its cells.", "known_error": "In our tests, mostly on vacancies, H and main-group guests in oxides and nitrides, a site's thermodynamic level in HSE06 moved by 0.05 eV in VASP at the same structures (root mean square), by 0.2 in a cell four times as large, and by 0.2 with 60% more starts, which moved a mean of six sites by 0.1. Most hardly moved, and a few by 1 eV or more. Those starts moved HSE06's vertical levels by 0.4 eV, and formation energies in both HSE06 and r²SCAN by 0.2, apart from two sites in Si₃N₄. Where we compared them, HSE06's gaps of such cells lay from about 1.5 eV under measured ones (SiO₂ and AlN) to about 1 over (Nb₂O₅), so whether a level near an edge is in a real film's gap isn't settled.", "check_against_measurements": "In HSE06, eleven vertical levels in amorphous oxides were 0.9 eV from measured absorption, photoemission and detrapping energies (root mean square), which misses our bar of 0.6, though an absorption also has the attraction that these leave out. The error in a change was 1.2 eV, against 2.1 for predicting none. HSE06's thermodynamic levels in two silicate glasses failed against redox potentials in melts: under 80% of pairs were in order, and changes were worse than predicting none. A melt compensates each charge and these cells don't, and the errors follow the defect's charge, by about 1 eV for each unit.", "definitions": "A level is the Fermi level at which two relaxed charges are equal in energy, whatever barrier lies between them. A vertical level keeps the atoms of its first charge, and has no attraction between electron and hole. Each method's edges are its own highest filled and lowest empty levels of the same cell with nothing added. They can be tail states, and they and the film's own traps can lie on the miscoordinated atoms that a fast quench leaves. U is the level at which a charge gains an electron less that at which it loses one. It is given only at sites where every carrier is on or beside the defect, and the spin on the Lu changes in both steps with no bond between anions made or broken, so its mean needn't be the difference of the mean levels. A carrier counts as spread if under about half of it lies in a sphere of 15 atoms' volume. So small a cell can't hold a shallow, hydrogen-like state. A state with no unpaired electron is spin-restricted. Each method has its own state of each charge, which is the lowest that it found, except that one with a spread carrier has to be 0.7 eV lower to count, and one with a carrier trapped elsewhere 0.5 eV. Charges that weren't tried can be lower, as the film itself can trap further carriers. A bond is any contact within 0.45 Å of the covalent radii's sum that no third atom bridges at over 80°. Formation energies have the Fermi level at the method's own valence edge, and exchange atoms with hcp Lu and hcp Hf. They leave out what the glass itself gained, where undoing the defect shows a gain. If the Lu held all the change, its formal valence would be the charge plus 4. An atom's spin or share is that in its Voronoi cell.", "charges_tried": ["0", "−1"], "site": "6 of 6", "place_angstrom": [6.57, 7.14, 8.35], "bonds_of_the_Hf_that_was_there_in_r2scan": "O at 2.04, O at 2.08, O at 2.10, O at 2.12, O at 2.13, O at 2.29 Å", "the_host_cells_atoms_by_number_of_bonds_in_r2scan": {"Hf": {"5": 1, "6": 12, "7": 19, "8": 4}, "O": {"2": 3, "3": 42, "4": 25, "5": 2}}, "structure_before_relaxing_made_from_the_r2scan_host": {"lattice_angstrom": [[11.318, 0.218, -0.187], [0.216, 10.967, -0.018], [-0.187, -0.018, 10.689]], "positions_angstrom": {"Hf1": [10.1, 7.27, 6.88], "Hf2": [10.08, 7.34, -0.16], "Hf3": [4.22, 4.71, 1.27], "Hf4": [3.18, 8.56, 7.41], "Hf5": [4.3, 5.72, 5.97], "Hf6": [0.74, 1.91, 9.26], "Hf7": [3.31, 7.65, 10.53], "Hf8": [9.92, 6.94, 3.65], "Hf9": [4.31, 1.42, 3.61], "Hf10": [8.03, 4.73, 6.18], "Hf11": [7.99, 10.23, 10.1], "Hf12": [1.18, 5.61, 9.34], "Hf13": [7.8, 1.91, 4.42], "Hf14": [5.63, 3.45, 8.88], "Hf15": [8.94, 9.8, 5.06], "Hf16": [10.22, 3.78, 3.94], "Hf17": [-0.33, 9.79, 8.67], "Hf18": [8.78, 4.35, 9.51], "Hf19": [6.71, 10.39, 2.45], "Hf20": [2.04, 3.28, 3.38], "Hf21": [1.45, 6.5, 2.17], "Hf22": [1.15, 5.49, 5.66], "Hf23": [7.9, 4.55, 2.11], "Hf24": [3.75, 8.6, 3.21], "Hf25": [6.62, 7.55, 4.53], "Hf26": [10.22, 2.08, 1.03], "Hf27": [1.9, 0.21, 1.03], "Hf28": [3.78, 1.9, 6.77], "Hf29": [4.54, -0.04, 9.56], "Hf30": [0.54, 1.5, 5.99], "Hf31": [6.94, 7.34, 1.05], "Hf32": [6.18, 10.42, 6.59], "Hf33": [1.08, 9.06, 5.13], "Hf34": [10.05, 9.96, 1.89], "Hf35": [8.76, 1.84, 7.6], "O36": [9.69, 5.17, 2.56], "O37": [3.11, 9.21, 5.15], "O38": [9.78, 5.43, 5.28], "O39": [1.72, 8.12, 3.36], "O40": [7.88, 0.41, 6.14], "O41": [3.01, 9.28, 1.21], "O42": [3.91, 9.16, 9.28], "O43": [-0.02, 0.03, 1.91], "O44": [1.46, 3.71, 9.03], "O45": [4.67, 6.93, 7.61], "O46": [5.22, 1.12, 5.49], "O47": [6.82, 5.11, 8.75], "O48": [8.09, 9.11, 1.48], "O49": [5.84, 8.35, 2.53], "O50": [0.67, 3.43, 5.29], "O51": [7.43, 2.56, 8.99], "O52": [6.85, 9.63, 4.55], "O53": [2.89, 4.73, 4.82], "O54": [10.83, 1.2, 7.48], "O55": [6.56, 8.44, 6.69], "O56": [8.64, 3.49, 0.59], "O57": [6.64, 10.46, 8.54], "O58": [4.18, 3.32, 2.84], "O59": [8.41, 6.46, 7.53], "O60": [6.31, 1.42, 3.07], "O61": [10.65, 7.96, 8.67], "O62": [4.65, 7.15, 4.48], "O63": [10.56, 7.67, 1.81], "O64": [8.84, 0.55, 0.82], "O65": [4.28, 10.51, 7.26], "O66": [7.81, 4.04, 4.18], "O67": [8.43, 6.07, 0.42], "O68": [6.09, 5.48, 1.71], "O69": [6.28, 10.68, 0.41], "O70": [13.85, 1.58, 2.38], "O71": [8.97, 2.56, 2.78], "O72": [8.68, 7.77, 5.19], "O73": [9.27, 3.87, 7.57], "O74": [4.69, 10.48, 3.01], "O75": [0.48, 5.53, 3.71], "O76": [0.31, 5.68, 7.47], "O77": [3.1, 5.57, 10.33], "O78": [8.67, 10.98, 3.39], "O79": [-0.68, 5.29, -0.74], "O80": [1.95, 1.55, 7.47], "O81": [4.43, 3.86, 7.11], "O82": [10.03, 2.55, 9.59], "O83": [2.17, 4.61, 1.87], "O84": [4.95, 3.51, 10.67], "O85": [4.87, 1.65, 8.45], "O86": [10.4, 9.15, 3.78], "O87": [9.76, 2.22, 5.3], "O88": [2.78, 1.97, 4.98], "O89": [3.51, 6.84, 1.9], "O90": [2.57, 6.8, 6.28], "O91": [0.65, 10.94, 4.84], "O92": [10.21, 9.42, -0.15], "O93": [1.0, 6.91, 0.3], "O94": [5.38, 7.29, 10.3], "O95": [8.98, 0.03, 8.69], "O96": [7.32, 2.83, 6.29], "O97": [11.37, 7.46, 5.24], "O98": [12.01, 2.19, 11.05], "O99": [2.2, 7.41, 8.86], "O100": [10.13, 9.39, 6.61], "O101": [0.15, 2.76, 2.81], "O102": [7.8, 8.15, 9.74], "O103": [3.03, 0.9, 10.38], "O104": [7.86, 6.76, 3.06], "O105": [1.33, 9.34, 7.2], "O106": [0.72, -0.22, 9.83], "O107": [6.39, 5.84, 5.77], "Lu108": [6.57, 7.14, 8.35]}}, "gap_in_hse06_ev": 5.61, "gap_in_r2scan_ev": 4.49, "levels": [{"charges": "0/−1", "above_valence_edge_in_hse06_ev": 0.84, "below_conduction_edge_in_hse06_ev": 4.77, "above_valence_edge_in_r2scan_ev": 0.22, "notes_on_hse06": ["Here the spin changes on the atoms beside the Lu, and hardly on the Lu itself."]}], "vertical_levels": [{"from_charge": "0", "to_charge": "−1", "above_valence_edge_in_hse06_ev": 2.54, "below_conduction_edge_in_hse06_ev": 3.07}], "states_in_hse06": [{"charge": "0", "unpaired_electrons": 1, "carriers": "on or beside the defect", "lowest_of_the_charges_tried_at_fermi_levels": "below 0.84 eV", "formation_energy_in_r2scan_ev": 1.94, "bonds_of_the_added_Lu": "O at 2.18, O at 2.18, O at 2.19, O at 2.20, O at 2.27, O at 2.36 Å", "atoms_with_most_spin": [{"atom": "O45", "spin": 0.6, "from_the_added_atom_angstrom": 2.2, "bonds": "Hf at 2.16, Lu at 2.18, Hf at 2.19 Å"}, {"atom": "O55", "spin": 0.35, "from_the_added_atom_angstrom": 2.3, "bonds": "Hf at 2.07, Hf at 2.26, Lu at 2.27 Å"}], "unpaired_electrons_tried_in_either_method": [1], "starts": {"HSE06": 3, "r²SCAN": 9}, "largest_force_ev_per_angstrom": 0.033, "relaxed_positions_of_atoms_that_moved_over_0.15_angstrom": {"O45": [4.68, 7.04, 7.47], "O47": [6.9, 5.0, 8.67], "O55": [6.16, 8.35, 6.57], "O57": [6.63, 10.25, 8.52], "O102": [7.91, 8.15, 9.92]}}, {"charge": "−1", "unpaired_electrons": 0, "lowest_of_the_charges_tried_at_fermi_levels": "above 0.84 eV", "formation_energy_in_r2scan_ev": 2.16, "correction_included_in_hse06_ev": 0.11, "bonds_of_the_added_Lu": "O at 2.15, O at 2.22, O at 2.23, O at 2.23, O at 2.25, O at 2.41, O at 2.95 Å", "unpaired_electrons_tried_in_either_method": [0], "starts": {"HSE06": 1, "r²SCAN": 7}, "largest_force_ev_per_angstrom": 0.012, "relaxed_positions_of_atoms_that_moved_over_0.15_angstrom": {"O47": [6.9, 4.99, 8.67], "O55": [6.42, 8.46, 6.55], "O102": [7.87, 8.14, 9.9]}}]}